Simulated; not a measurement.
{"formula": "CH6N6O5", "space_group": "P-1", "property": "electric field gradients and quadrupole couplings", "method": {"name": "r²SCAN+rVV10", "program": "dft", "known_error": "In our tests on 74 crystals, 83 quadrupole couplings of various elements lay typically 10% from the measured ones, and within 25% four times in five, though small ones can be far off."}, "notes": ["The gradients are for atoms at rest. Vzz is the tensor's principal value of largest size. A coupling is the size of eQVzz/h, for the isotope's tabulated quadrupole moment Q (Stone, IAEA, INDC(NDS)-0833, 2021). A site's number counts its element's sites in the structure's order.", "Our tests had no ²H, and no ¹⁴N in a molecule. Where water or a CH₃, NH₃ or NH₄ group turns, a measured coupling is an average, and can be far smaller.", "The remaining notes are on the crystal's structure and ground state.", "In a crystal of molecules, the gap in r²SCAN+rVV10 was typically 35 to 45% narrower than by G₀W₀ in our tests."], "caution": "Some of these results are doubtful; see the notes after them.", "values": {"sites": {"C": {"Vzz_1e21_V_per_m2": 2.52, "asymmetry": 0.32}, "H1": {"Vzz_1e21_V_per_m2": 3.44, "asymmetry": 0.11, "isotope": "2H", "quadrupole_coupling_size_MHz": 0.237, "highest_NQR_line_MHz": 0.185}, "H2": {"Vzz_1e21_V_per_m2": 2.63, "asymmetry": 0.09, "isotope": "2H", "quadrupole_coupling_size_MHz": 0.182, "highest_NQR_line_MHz": 0.141}, "H3": {"Vzz_1e21_V_per_m2": 2.66, "asymmetry": 0.05, "isotope": "2H", "quadrupole_coupling_size_MHz": 0.184, "highest_NQR_line_MHz": 0.141}, "H4": {"Vzz_1e21_V_per_m2": 3.09, "asymmetry": 0.2, "isotope": "2H", "quadrupole_coupling_size_MHz": 0.214, "highest_NQR_line_MHz": 0.171}, "H5": {"Vzz_1e21_V_per_m2": 2.51, "asymmetry": 0.11, "isotope": "2H", "quadrupole_coupling_size_MHz": 0.173, "highest_NQR_line_MHz": 0.135}, "H6": {"Vzz_1e21_V_per_m2": 2.97, "asymmetry": 0.27, "isotope": "2H", "quadrupole_coupling_size_MHz": 0.205, "highest_NQR_line_MHz": 0.167}, "O1": {"Vzz_1e21_V_per_m2": 21.1, "asymmetry": 0.9, "isotope": "17O", "quadrupole_coupling_size_MHz": 13.0, "highest_NQR_line_MHz": 3.5}, "O2": {"Vzz_1e21_V_per_m2": 20.8, "asymmetry": 0.97, "isotope": "17O", "quadrupole_coupling_size_MHz": 12.9, "highest_NQR_line_MHz": 3.43}, "O3": {"Vzz_1e21_V_per_m2": -21.0, "asymmetry": 0.95, "isotope": "17O", "quadrupole_coupling_size_MHz": 13.0, "highest_NQR_line_MHz": 3.47}, "O4": {"Vzz_1e21_V_per_m2": 21.3, "asymmetry": 0.8, "isotope": "17O", "quadrupole_coupling_size_MHz": 13.2, "highest_NQR_line_MHz": 3.61}, "O5": {"Vzz_1e21_V_per_m2": 21.7, "asymmetry": 0.68, "isotope": "17O", "quadrupole_coupling_size_MHz": 13.5, "highest_NQR_line_MHz": 3.75}, "N1": {"Vzz_1e21_V_per_m2": 10.0, "asymmetry": 0.31, "Vzz_axis": "at 19° to its shortest bond (to N)", "isotope": "14N", "quadrupole_coupling_size_MHz": 4.95, "highest_NQR_line_MHz": 4.1}, "N2": {"Vzz_1e21_V_per_m2": -6.73, "asymmetry": 0.56, "Vzz_axis": "at 81° to the line to its nearest atom, an H", "isotope": "14N", "quadrupole_coupling_size_MHz": 3.32, "highest_NQR_line_MHz": 2.96}, "N3": {"Vzz_1e21_V_per_m2": 0.86, "asymmetry": 0.51, "Vzz_axis": "towards a neighbouring O", "isotope": "14N", "quadrupole_coupling_size_MHz": 0.426, "highest_NQR_line_MHz": 0.374}, "N4": {"Vzz_1e21_V_per_m2": 7.48, "asymmetry": 0.05, "Vzz_axis": "towards a neighbouring N", "isotope": "14N", "quadrupole_coupling_size_MHz": 3.7, "highest_NQR_line_MHz": 2.82}, "N5": {"Vzz_1e21_V_per_m2": -12.9, "asymmetry": 0.68, "Vzz_axis": "at 82° to the line to its nearest atom, an H", "isotope": "14N", "quadrupole_coupling_size_MHz": 6.35, "highest_NQR_line_MHz": 5.85}, "N6": {"Vzz_1e21_V_per_m2": -0.26, "asymmetry": 0.95, "Vzz_axis": "at 88° to its shortest bond (to O)", "isotope": "14N", "quadrupole_coupling_size_MHz": 0.13, "highest_NQR_line_MHz": 0.128}}}, "structure": {"cell": {"a": 7.109, "b": 6.997, "c": 7.79, "alpha": 63.9, "beta": 64.99, "gamma": 66.63}, "sites": [["C", "2i", 0.1077, 0.239, 0.0578], ["H", "2i", 0.0181, 0.3016, 0.8225], ["H", "2i", 0.0838, 0.2441, 0.393], ["H", "2i", 0.293, 0.0212, 0.3733], ["H", "2i", 0.2731, 0.3345, 0.7649], ["H", "2i", 0.3368, 0.2663, 0.3172], ["H", "2i", 0.3665, 0.3459, 0.0065], ["O", "2i", 0.1556, 0.6086, 0.4235], ["O", "2i", 0.224, 0.8094, 0.983], ["O", "2i", 0.318, 0.9854, 0.6654], ["O", "2i", 0.4238, 0.7363, 0.3509], ["O", "2i", 0.47, 0.4834, 0.2377], ["N", "2i", 0.0423, 0.8514, 0.783], ["N", "2i", 0.1254, 0.3193, 0.8642], ["N", "2i", 0.1978, 0.8813, 0.8153], ["N", "2i", 0.2413, 0.1903, 0.3113], ["N", "2i", 0.2637, 0.2491, 0.1072], ["N", "2i", 0.3475, 0.6112, 0.3385]], "relaxed_in": "r²SCAN+rVV10", "starting_structure": "a measured one from the Crystallography Open Database"}, "ground_state": {"method": "r²SCAN+rVV10", "program": "dft", "energy_above_hull_meV_per_atom": 491, "magnetic_order": "none"}, "notes_on_the_results": {"notes": ["By Löwdin's projections, N1's p orbital along the axis of Vzz holds 0.98 electrons, and the two across it 1.47 each on average; N4's p orbital along the axis of Vzz holds 1.09 electrons, and the two across it 1.43 each on average; N5's p orbital along the axis of Vzz holds 1.70 electrons, and the two across it 1.15 each on average. These counts move charge from anions to cations, so they compare only between sites with like neighbours, and to about 0.03 electron. In our tests such counts followed large changes of a gradient, but not always those of about 10%.", "Where the asymmetry is near 1, Vzz's sign and axis say little.", "The remaining notes are on the crystal's structure and ground state.", "Its volume ends 7% smaller than in the measured structure from which it began. The calculation leaves out thermal and zero-point expansion.", "Learned potentials relaxed some other structures of this formula and put them higher, and DFT didn't calculate them, so one may still be lower."]}, "run_times": {"this_property": ["r²SCAN+rVV10 single point with electric field gradients (36 atoms, 150 k-points): 18 s on 16 vCPUs (AMD EPYC).", "r²SCAN+rVV10 single point (36 atoms, 150 k-points): 26 s on 16 vCPUs (AMD EPYC).", "Together these used 12 vCPU-minutes."]}}